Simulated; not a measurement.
{"formula": "NaSbS2", "space_group": "C2/c", "property": "point defect", "of": {"defect": "Sb on S's site"}, "method": {"name": "HSE06 supercell at one k-point, with the atoms held where r²SCAN left them after a search in PBEsol, and corrected for its size", "program": "VASP 6.6.1, with our DFT code for the band gap and the permittivities, and pydefect 0.10.1 for the correction", "known_error": "This sort of defect wasn't checked systematically, but donors' levels deeper than 0.1 eV were 0.3 eV from measured ones on average, and anion vacancies' 0.5 eV."}, "notes": ["Only the nearest neighbours are listed, so longer bonds may be left out.", "The remaining notes are on the crystal's structure and ground state.", "The gap in r²SCAN is typically 20 to 30% too narrow, by our tests."], "caution": "Some of these results are doubtful; see the notes after them.", "values": {"host_band_gap_eV": 1.57, "stable_charges": null, "transition_levels": [{"charges": "+3/0", "above_valence_band_eV": null, "below_conduction_band_eV": null}, {"charges": "0/-1", "above_valence_band_eV": null, "below_conduction_band_eV": null}]}, "structure": {"cell": {"a": 8.285, "b": 8.328, "c": 6.863, "beta": 124.58}, "sites": [["Na", "4e", 0, 0.1343, 0.25], ["Sb", "4e", 0, 0.6015, 0.25], ["S", "8f", 0.2213, 0.4114, 0.2407]], "relaxed_in": "r²SCAN", "starting_structure": "a measured one from the Crystallography Open Database"}, "ground_state": {"method": "r²SCAN", "program": "our DFT code", "energy_above_hull_meV_per_atom": 0, "magnetic_order": "none"}, "notes_on_the_results": {"notes": ["Charges from +3 to −1 were calculated, in a supercell of 48 atoms whose images lie 10.8 Å apart. There, at one mean-value k-point, away from Γ, VASP relaxed 18 defect structures with PBEsol, and then, with r²SCAN, the best at each charge that the defect held. A relaxation stops, often at its first step in the second functional, once it is predicted to gain under 4 meV more in the first or 8 meV in the second, and that gain is counted. One that runs out of steps may have up to 50 meV left. The size correction (after Kumagai and Oba) uses a static permittivity of 9 to 54 by axis. Of two sites it is on the one that is lowest at a charge of −1, by 0.07 eV in PBEsol. Its other charges were started only there, and on another site its levels may differ.", "VASP then ran HSE06 on five of the defect's structures and on the perfect cell, with the atoms held. Those are the states that were stable in r²SCAN or might become so, and the hybrid hasn't tested any other charge. The valence-band top is the perfect cell's highest level, moved by r²SCAN's step from its k-point to the true top, and the gap of 1.6 eV is HSE06's by our DFT code. These values leave out spin–orbit coupling, which narrows the ground state's gap by 0.05 eV.", "The study in r²SCAN has these doubts. The closed shell at a charge of +1 came out unstable beside a stable open one, from whose structure it wasn't started. So a lower form or spin of it may have been missed, and its energy and levels aren't settled. The hybrid ran only on its structures, so a level beside a charge of +1 isn't settled here either.", "A carrier that is widely spread in r²SCAN isn't shown to be localised in the hybrid. In so small a cell its exchange with itself and the size correction then make its level too deep, so that isn't settled. In our tests such acceptors came out 0.15 to 0.35 eV deeper than measured.", "As the Fermi level rises through the gap, the defect's charge seems to go from +3 to 0, then −1. (+3/0) isn't settled, and came out 0.29 eV above the valence-band top and 1.29 eV below the conduction-band bottom. It takes more than one electron at once (negative U), and there the charge +2 lies 0.19 eV higher and +1 lies 0.24 eV higher. (0/−1) isn't settled, and came out 0.47 eV above the valence-band top and 1.11 eV below the conduction-band bottom.", "Counting from the valence-band top, the study from r²SCAN's energies, in the same gap, has (+3/0) at 0.23 eV; (0/−1) at 0.26 eV. Not all of that study's levels are settled.", "At a charge of −1, it has 3 Sb at 2.78 to 3.20 Å and 3 Na at 3.02 to 3.18 Å, where S had 2 Sb at 2.45 to 2.78 Å and 3 Na at 2.92 to 2.97 Å, and lies 0.3 Å off the site. At a charge of 0, with one unpaired electron and 36% of the atoms' spin on one Sb, it has 3 Sb at 2.82 to 3.18 Å and 3 Na at 3.04 to 3.31 Å, where S had 2 Sb at 2.45 to 2.78 Å and 3 Na at 2.92 to 2.97 Å, and lies 0.4 Å off the site. At a charge of +3, it has 2 S at 2.45 to 2.51 Å and 1 Sb at 2.85 Å, where S had 2 Sb at 2.45 to 2.78 Å and 3 Na at 2.92 to 2.97 Å (of which 3 Na are now 3.16 to 4.33 Å away and 1 Sb is now 3.25 Å away), and lies 1.7 Å off the site, and one Sb atom has moved 1.5 Å away from the defect's site.", "That near the valence-band top, and at so high a charge, (+3/0) may not lie in the gap at all, given the error of the correction for the cell's size.", "The remaining notes are on the crystal's structure and ground state.", "The crystal's relaxation began in space group P-1 with 8 atoms in the primitive cell, and ended within 0.03 Å of the higher symmetry of space group C2/c."]}, "run_times": {"this_property": ["Our DFT code, r²SCAN single point, 2 runs (8 atoms): 5 s (4×4×4 k-mesh) and 21 s (240 k-points) on 4 vCPUs (Intel Xeon 6975P-C).", "Our DFT code, r²SCAN single point with band energies, 2 runs (8 atoms): 7 s (100 k-points, bands at 4 k-points) and 15 s (4×4×4 k-mesh, bands at 198 k-points) on 4 vCPUs (Intel Xeon 6975P-C).", "Our DFT code, HSE06 single point with band energies (8 atoms, 100 k-points, bands at 2 k-points): 1.7 min on 16 vCPUs (AMD EPYC).", "Our DFT code, r²SCAN DFPT Γ-point phonons, permittivity and Born charges with their ground state (8 atoms, 150 k-points, 448-point k-mesh for the density and further k-points of its own for the field's response): 2.0 min on 16 vCPUs (AMD EPYC).", "pydefect, finite-size charge corrections, 23 runs: 2 to 3 s each on 4 vCPUs, summing to 53 s.", "Its runs, timed or not, include those on the perfect crystal, and the semilocal search for the defect's structures."]}}